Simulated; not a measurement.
{"formula": "Ti3TaN4", "space_group": "Pm-3m", "property": "phonon-limited electrical resistivity", "method": {"name": "Harmonic phonons and their coupling to the electrons by linear response in PBEsol, with spin–orbit coupling, and then the Boltzmann equation, whose result our own script scales to the converged plasma energy", "program": "dft", "known_error": "In our tests on 16 heavy metals it gave 0.6 to 1.3 times the measured resistivities, and typically 0.85 times."}, "notes": ["The resistivity is the ordered model's. Scattering by disorder is left out, and can far outweigh the phonons', so the disordered alloy's may be many times higher.", "The mesh of phonons stands for a supercell 13 Å wide. The electrons' smearing of 0.4 eV, with which the phonons were calculated, can hide a weak charge-density wave. For the sums over the Fermi surface, the phonons and their coupling were interpolated onto a much denser mesh.", "In our tests on 19 superconductors, which were without spin–orbit coupling, λ in PBEsol missed the value inferred from experiment by a factor of 1.4 on average.", "It's in PBEsol since the DFT code's linear response in r²SCAN doesn't take spin–orbit coupling."], "caution": "Some of these results are doubtful; see the notes after them.", "values": {"resistivity_300K_microohm_cm": 19, "resistivity_rise_300K_percent_per_K": 0.4, "resistivity_77K_microohm_cm": 2.1, "resistivity_of_8nm_wire_along_best_of_three_axes_300K_microohm_cm": 23, "current_weighted_mean_free_path_300K_nm": 3.0, "drude_lifetime_300K_fs": 3.5, "electronic_thermal_conductivity_by_wiedemann_franz_300K_W_per_m_K": 38, "plasma_energy_eV": 8.5, "root_mean_square_fermi_speed_1e6_m_per_s": 0.8, "states_of_both_spins_at_fermi_level_per_eV_per_atom": 0.42, "electron_phonon_coupling_lambda": 0.96, "transport_electron_phonon_coupling": 1.36, "phonon_energy_below_which_half_of_the_transport_coupling_lies_meV": 24, "phonon_energy_below_which_half_of_the_resistivity_at_77K_lies_meV": 21}, "structure": {"cell": {"a": 4.28}, "sites": [["Ti", "3c", 0, 0.5, 0.5], ["Ta", "1a", 0, 0, 0], ["N", "1b", 0.5, 0.5, 0.5], ["N", "3d", 0.5, 0, 0]], "relaxed_in": "r²SCAN", "starting_structure": "an ordered model of a disordered alloy, made by putting other elements into a structure from the Materials Project or the Crystallography Open Database and relaxing it with the learned potential PET-OMat"}, "ground_state": {"method": "r²SCAN", "program": "dft", "energy_above_hull_meV_per_atom": 64, "magnetic_order": "none"}, "notes_on_the_results": {"notes": ["The values aren't for the structure given, but for the one to which it relaxes again in PBEsol without spin–orbit coupling, where its volume is 1.8% smaller.", "In μΩ cm, the resistivity is 1207 times the transport coupling, λ_tr, over the square of the plasma energy in eV, times 0.89 for how fully 300 K excites the phonons, and times 0.95 for the rest: the current favours the states that scatter least, and the bands change within kT of the Fermi level. The rise with temperature and the value at 77 K are by Ziman's formula, which at 77 K lay 10 to 80% above the full Boltzmann equation in our tests.", "The mean free path is so short that a real crystal's resistivity would begin to saturate, below the value given. The wire is a square one along an edge of the cubic cell, whose walls scatter every electron diffusely. Wires in other directions may differ: in our two tests on cubic metals, they gave up to 7% more in NiAl, and about twice as much in ReO₃.", "The mean free path isn't scaled to the converged plasma energy, and its convergence with the mesh for the Fermi surface wasn't checked. With an eighth of the points on the mesh for the Fermi surface, the resistivity comes out within 1%, and the wire's differs by 3%. The full mesh's density of states is within 3% of the converged one. The phonons' own mesh wasn't refined. The phonons were calculated directly at none of the wavevectors that would double the primitive cell, so an instability there could be missed."]}, "run_times": {"this_property": ["PBEsol single point, 2 runs (8 atoms): 4 s (108 k-points) and 8 s (1,024 k-points) on 4 vCPUs (AMD EPYC).", "PBEsol relaxation (8 atoms, 500 k-points, 5 steps): 10 s on 4 vCPUs (AMD EPYC).", "PBEsol+SOC DFPT electron–phonon coupling with its ground state, Boltzmann resistivity and Eliashberg equations (8 atoms, 9×9×9 k-mesh, 3×3×3 q-mesh, 20×20×20 fine k- and q-mesh): 2.1 h on 60 vCPUs (Intel Xeon).", "Together these used 127 vCPU-hours."]}}